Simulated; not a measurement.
{"formula": "Y2Ni3Ge2", "space_group": "C2/m", "property": "Bader charges", "method": {"name": "r²SCAN, with Bader's analysis of the density", "program": "our DFT code", "known_error": "In our tests on over 100 crystals, our DFT code's and VASP's mean charges of an element differed by 0.01 e in the median, and by about 0.3 e at most, in perchlorates, where our DFT code's match a calculation with all the electrons."}, "notes": ["Sites are numbered by element in the order of the structure's list, and are given only where an element's atoms differ by 0.05 e or more.", "A Bader charge is not an oxidation state: in a salt it's usually smaller, and in an alloy it also counts how the atoms share the space.", "Our own script averages the atoms' charges, and gives any maximum of the density on a bond between two like atoms of a non-metal or metalloid to those atoms.", "Electrons between the atoms, as in an electride, count as an atom's unless the density has a maximum there."], "structure": {"cell": {"a": 10.181, "b": 3.831, "c": 6.567, "beta": 114.91}, "sites": [["Y", "4i", 0.3665, 0, 0.2418], ["Ni", "2a", 0, 0, 0], ["Ni", "4i", 0.1181, 0, 0.4277], ["Ge", "4i", 0.3514, 0, 0.769]], "relaxed_in": "r²SCAN", "starting_structure": "a calculated one from the Alexandria database"}, "values": {"mean_charges_e": {"Y": 1.6, "Ni": -0.56, "Ge": -0.77}, "charges_of_unlike_sites_e": {"Ni1": -0.41, "Ni2": -0.63}, "mean_basin_volumes_Å3": {"Y": 15.2, "Ni": 15.6, "Ge": 19.4}}, "ground_state": {"method": "r²SCAN", "program": "our DFT code", "energy_above_hull_meV_per_atom": 106, "magnetic_order": "none"}, "run_times": {"this_property": ["Our DFT code, r²SCAN single point with Bader charges (7 atoms, 864 k-points): 10 s on 16 vCPUs (AMD EPYC)."]}}